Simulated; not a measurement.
{"formula": "Na2BO2(OH)", "space_group": "Pnma", "property": "Seebeck coefficient against doping and temperature", "of": {"carriers": "holes"}, "method": {"name": "Boltzmann equation at a constant relaxation time, on HSE06's bands with spin–orbit coupling, as our own script fitted them to its levels and r²SCAN's", "program": "The DFT code and BoltzTraP2 26.3.1", "known_error": "In our only tests with gaps over 1 eV in r²SCAN, on three oxides and TiCoSb, whose gaps reach 2.2 eV, it fell short of all 14 measured coefficients, typically by a third. Our checks add no k-points between the lines that a note describes, so a value can occasionally be off by several times what they show, above all where many bands cross near an edge, as in a supercell."}, "notes": ["Each mass is that of one parabolic band with as many holes and the same conductivity or Seebeck coefficient.", "While one sign of carrier conducts, the coefficient depends on how the relaxation time changes with energy, and not on its length. The second set of values has scattering in proportion to the density of states, which in doped crystals missed measurements by more, nearly always falling short, and sometimes had the wrong sign.", "Doping only moves the Fermi level in the static crystal's bands, which is crude at 10²¹ per cm³. Phonon drag and polarons are left out, and whether the crystal can be so doped or so heated isn't calculated.", "The remaining notes are on the crystal's structure and ground state.", "The gap in r²SCAN is typically 20 to 30% too narrow, by our tests."], "caution": "Some of these results are doubtful; see the notes after them.", "values": {"net_doping_per_cm3": [1e+18, 1e+19, 1e+20, 1e+21], "seebeck_coefficient_microvolt_per_K": {"300 K": [727, 529, 332, 150], "600 K": [796, 597, 399, 202], "900 K": [824, 625, 427, 227]}, "seebeck_coefficient_with_scattering_by_density_of_states_microvolt_per_K": {"300 K": [680, 482, 286, 112], "600 K": [765, 566, 369, 178], "900 K": [802, 604, 406, 209]}, "seebeck_coefficient_by_axis_microvolt_per_K": {"a": {"300 K": [735, 537, 340, 158], "600 K": [803, 605, 406, 209], "900 K": [827, 628, 430, 230]}, "b": {"300 K": [756, 557, 360, 170], "600 K": [829, 630, 432, 236], "900 K": [902, 704, 506, 313]}, "c": {"300 K": [710, 511, 314, 130], "600 K": [774, 575, 377, 180], "900 K": [800, 602, 404, 204]}}, "conductivity_over_relaxation_time_1e18_per_ohm_m_s": {"300 K": [0.0082, 0.082, 0.81, 7.6], "600 K": [0.0068, 0.068, 0.68, 6.4], "900 K": [0.0056, 0.056, 0.55, 5.3]}, "conductivity_over_relaxation_time_by_axis_1e18_per_ohm_m_s": {"a": {"300 K": [0.016, 0.16, 1.6, 15], "600 K": [0.014, 0.14, 1.4, 13], "900 K": [0.012, 0.12, 1.2, 11]}, "b": {"300 K": [0.00072, 0.0072, 0.073, 0.77], "600 K": [0.00075, 0.0075, 0.075, 0.75], "900 K": [0.00078, 0.0078, 0.078, 0.78]}, "c": {"300 K": [0.0081, 0.081, 0.8, 6.9], "600 K": [0.0057, 0.057, 0.56, 5.1], "900 K": [0.0042, 0.042, 0.41, 3.8]}}, "fermi_level_below_the_valence_band_top_eV": {"300 K": [-0.16, -0.1, -0.04, 0.04], "600 K": [-0.37, -0.25, -0.13, 0.0], "900 K": [-0.6, -0.42, -0.24, -0.05]}, "conductivity_mass_in_electron_masses": {"300 K": [3.4, 3.4, 3.5, 3.7], "600 K": [4.1, 4.1, 4.2, 4.4], "900 K": [5.1, 5.1, 5.1, 5.4]}, "seebeck_mass_in_electron_masses": {"300 K": [6.1, 6.1, 6.1, 6.1], "600 K": [5.2, 5.2, 5.2, 4.9], "900 K": [4.3, 4.3, 4.3, 4.0]}, "highest_power_factor_over_relaxation_time_1e10_W_per_m_K2_s": {"300 K": 17, "600 K": 26, "900 K": 27}, "doping_at_that_power_factor_per_cm3": {"300 K": 1e+21, "600 K": 1e+21, "900 K": 1e+21}, "seebeck_coefficient_at_that_power_factor_microvolt_per_K": {"300 K": 153, "600 K": 202, "900 K": 227}, "gap_of_these_bands_eV": 5.73}, "structure": {"cell": {"a": 8.583, "b": 3.459, "c": 9.826}, "sites": [["Na", "4c", 0.0704, 0.25, 0.1038], ["Na", "4c", 0.1732, 0.25, 0.4457], ["H", "4c", 0.4018, 0.25, 0.7713], ["B", "4c", 0.1366, 0.25, 0.7403], ["O", "4c", 0.1286, 0.25, 0.8782], ["O", "4c", 0.2698, 0.25, 0.6664], ["O", "4c", 0.4943, 0.25, 0.8373]], "relaxed_in": "r²SCAN", "starting_structure": "a measured one from the Crystallography Open Database"}, "ground_state": {"method": "r²SCAN", "program": "dft", "energy_above_hull_meV_per_atom": 0, "magnetic_order": "none"}, "notes_on_the_results": {"notes": ["The bands are r²SCAN's, corrected by a fit to HSE06's own levels at 38 k-points. Near the edges the fit misses a point that is left out of it by about 5 meV, on average.", "The bands have a gap of 5.73 eV, against a gap of 4.60 eV in r²SCAN with spin–orbit coupling.", "Within 0.3 eV of their top, the valence bands have maxima at Γ (one valley) and at the zone-boundary point k = (0, 0.5, 0.5) (one valley, 0.09 eV lower). Here k is in the reciprocal axes of the conventional cell. Valleys with a barrier of under 15 meV between them count as one. Where two bands cross, the interpolation can make the crossing look like a valley.", "The sums count the calculated bands' states within 1.2 eV of the band edges, with BoltzTraP2's limit on the Fermi function's argument (fd._FD_XMAX) set to 60. For the second set, our script finds the mean squared velocity at each energy in bins of 0.005 meV, on up to eight randomly shifted k-meshes.", "BoltzTraP2 interpolated the bands from 435 k-points that symmetry leaves distinct, and misses further points near the edges by about 1 meV. The crystal's lattice planes lie up to 9.8 Å apart, so each k-point near a band edge was put on a line of 12 across the zone, at right angles to those planes. As a check, the sums were repeated with lines of half as many, and with a Fourier series that is smoother from one line to the next, each time with other random shifts. That changes the given tables of Seebeck coefficients and conductivities by 5% or less, with a coefficient's size taken as at least 86 μV/K and at most 500.", "The values without an axis are for grains of all orientations side by side. It can conduct under 5% as well along b as it does at best, so the coefficient there is of little use.", "The highest power factor is sought among the dopings of 10¹⁷ to 10²¹ per cm³ that give the coefficient the carriers' own sign, and leave the Fermi level within 0.5 eV of the gap. At 600 and 900 K it is still rising at one of those limits."]}, "run_times": {"this_property": ["r²SCAN+SOC single point with band energies, 5 runs (28 atoms, 32 k-points): from 12 s (bands at 8 k-points) to 37 s (bands at 69 k-points) on 16 vCPUs, summing to 1.8 min.", "Gaussian-process model of a hybrid's correction to the bands, 3 runs: 1 to 2 s each on 4 vCPUs (Intel Xeon), summing to 5 s.", "HSE06+SOC single point with band energies, 2 runs (28 atoms, 12 k-points, light settings): 2.2 min (bands at 18 k-points) and 2.2 min (bands at 12 k-points) on 16 vCPUs.", "r²SCAN+SOC single point with band energies, 3 runs (28 atoms, 32 k-points, bands at 89 k-points): 37 to 78 s each on 16 vCPUs (Intel Xeon), summing to 3.0 min.", "BoltzTraP2, band interpolation and Boltzmann transport, 3 runs (28 atoms, 16 bands): from 14 s (435 irreducible k-points) to 23 s (271 irreducible k-points) on 4 vCPUs (AMD EPYC), summing to 54 s.", "BoltzTraP2, band interpolation and search for valleys (28 atoms, 16 bands, 174 irreducible k-points): 2 s on 4 vCPUs (AMD EPYC).", "Together these used 2.5 vCPU-hours."]}}